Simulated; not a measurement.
{"formula": "YFeAl", "space_group": "Amm2", "property": "magnetic ground state among collinear orders", "method": {"name": "r²SCAN", "program": "dft", "known_error": "On metals of V to Ni other than oxides and halides in our tests, it told rightly whether a magnet has a net moment or is an antiferromagnet in 82 of 96, made strong magnets' net moments 14% too large on average, and gave moments to 13 of 22 that have no magnetic order. Its competing phases and elements may have used any of our builds. Put on one zero, their energies agreed within 0.13 meV per atom in nine of ten, but about one magnetic run in fifty ended in another state."}, "notes": ["The moments are spins alone, and a site's is that within a sphere whose radius is about 0.4 of its atom's shortest bond.", "A label such as Y2 counts that element's sites, in the structure's order.", "r²SCAN puts the magnetic metals Cr, Fe and Co too low in energy beside many of their compounds, so one that has been made can seem unstable, most of all where that element is among its competing phases.", "Plain r²SCAN's moments in the antiferromagnetic metals that we tested were about right where the measured ones are large, but 1 to 2 μB too high where those are about 2 μB or less. Plain r²SCAN also gives moments, small or large, to many metals that have no magnetic order."], "caution": "Some of these results are doubtful; see the notes after them.", "structure": {"cell": {"a": 8.663, "b": 5.484, "c": 9.451}, "sites": [["Y", "4c", 0.1842, 0, 0], ["Y", "4c", 0.3032, 0, 0.3321], ["Fe", "4c", 0.241, 0, 0.6722], ["Fe", "4d", 0, 0.2277, 0.7523], ["Al", "2a", 0, 0, 0.5044], ["Al", "2b", 0.5, 0, 0.8325], ["Al", "4e", 0.5, 0.2458, 0.5852]], "relaxed_in": "r²SCAN", "starting_structure": "a calculated one from the Alexandria database"}, "values": {"magnetic_order": "antiferromagnetic", "kind_of_order_is_decided_in_this_method": true, "net_moment_μB_per_formula_unit": 0.0, "site_moments_μB": {"Y2": [0.13, -0.13], "Fe1": [2.78, -2.78], "Fe2": [2.77, -2.77]}, "list_of_orders": [{"order": "the ground state's order (spins opposed in none of the Fe2–Fe2 pairs at 2.50 Å, none of the Fe1–Fe2 pairs at 2.54 Å, none of the Fe2–Fe2 pairs at 2.98 Å, all of the Fe1–Fe1 pairs at 4.50 Å and all of the Fe2–Fe2 pairs at 4.73 Å)", "energy_meV_per_magnetic_atom": -55}, {"order": "spins opposed in none of the Fe2–Fe2 pairs at 2.50 Å, none of the Fe1–Fe2 pairs at 2.54 Å, none of the Fe2–Fe2 pairs at 2.98 Å, none of the Fe1–Fe1 pairs at 4.50 Å and all of the Fe2–Fe2 pairs at 4.73 Å", "energy_meV_per_magnetic_atom": -44}, {"order": "spins opposed in none of the Fe2–Fe2 pairs at 2.50 Å, none of the Fe1–Fe2 pairs at 2.54 Å, all of the Fe2–Fe2 pairs at 2.98 Å, all of the Fe1–Fe1 pairs at 4.50 Å and half of the Fe2–Fe2 pairs at 4.73 Å", "energy_meV_per_magnetic_atom": -22}, {"order": "parallel spins", "energy_meV_per_magnetic_atom": 0}, {"order": "spins opposed in all of the Fe2–Fe2 pairs at 2.50 Å, half of the Fe1–Fe2 pairs at 2.54 Å, all of the Fe2–Fe2 pairs at 2.98 Å, all of the Fe1–Fe1 pairs at 4.50 Å and all of the Fe2–Fe2 pairs at 4.73 Å", "energy_meV_per_magnetic_atom": 146}]}, "measured": ["Measured on YFeAl (MgZn2 type, P63/mmc): saturation moment per atom 0.033 μB."], "ground_state": {"method": "r²SCAN", "program": "dft", "energy_above_hull_meV_per_atom": 32}, "notes_on_the_results": {"notes": ["By their coarse meshes of k-points, the list's energies can be several meV off.", "Spins are parallel out to 4.18 Å, and opposed in all of the Fe1–Fe1 pairs at 4.49 Å and in all of the Fe1–Fe2 pairs at 4.73 Å. The spins form (102) layers 1.8 to 2.3 Å apart, two up and two down.", "This is the lowest state found from 17 collinear starts. The list's distances and energies, per Fe, are from rougher runs with fewer k-points, on the structure relaxed from parallel spins. With the two compared states relaxed and with the full k-points, this state lies 58 meV per Fe below parallel spins. The list leaves out further states, from −18.8 up."]}}